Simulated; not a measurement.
{"conductor": "Al3Ir (space group P6_3/mmc)", "space_group": "P6_3/mmc (194)", "shape": "a free-standing (11-20) film", "atoms_in_the_bare_cut's_repeat": "Al6Ir2", "nominal_thickness_nm_at_r²SCAN's_lattice": 0.21, "series": ["The (11-20) films of Al3Ir (space group P6_3/mmc)"], "about": "The ballistic conductance counts the channels that are open along the current, with the atoms at rest. It's the most that this perfect periodic structure could pass, with ideal contacts, and isn't a resistivity: a real line conducts far less once it's longer than a mean free path, and roughness can scatter its surface's states most.", "method": "Plane-wave PAW DFT in VASP, in r²SCAN, PBEsol, RPBE and PBEsol+SOC, at 450 eV, with the datasets Al and Ir, about 15 Å of vacuum and no dipole correction. The structure is r²SCAN's, and in PBEsol and RPBE it's scaled evenly to that method's own bulk volume, without being relaxed again. PBEsol+SOC adds spin–orbit coupling to PBEsol's converged potential, without further self-consistency. The self-consistent run, which gives the work function, has a Gaussian smearing of 0.06 eV, and k-points that span 60 Å or more. In its fixed potential we took the bands and their slopes at 748 k-points in r²SCAN, on a mesh that is 3 times as fine near the Fermi level. Our own script then continued each level linearly across its cell of that mesh, found the chemical potential at 300 K, and averaged the number of open channels over the electrons' energies. The bulk's values are calculated likewise, along the same direction. The nominal thickness is that of a layer that holds the conductor's atoms at the bulk's mean volume for an atom. The excess energy is at 0 K, over as much of the bulk crystal as its atoms make. 1 fΩ m² is 10⁻¹⁵ Ω m², and one quantum is 77.5 µS.", "structure_found_by": "It's a flat cut through the crystal. It keeps r²SCAN's bulk lattice along its plane, in the shortest repeat. PBEsol relaxed all its atoms, both as cut and from a shaken start with no symmetry. The shaken one ended 0.045 eV lower, and r²SCAN then relaxed that. Longer repeats and other packings weren't searched, so it needn't be the lowest form, and a real film might reconstruct or break up. r²SCAN's relaxation has 0.1 eV of smearing, and k-points that span 40 Å or more. With those it also tried a start with parallel moments and one with mixed signs. No moment of 0.1 μB stayed that lowers the cell by 3 meV, so the final runs start with no spin.", "tests": "Our sums gave free electrons' exact conductance within 1% in one, two and three dimensions, but they can miscount at a node or a small gap, usually upwards, unless the mesh there is very fine. Several metals' bulk conductances are within about 1% of those that a second code, our DFT code, gave by another method, and CoSi's and CuAl2's within 3%. A finer mesh moved most tested bulks' by at most about 1%. In seven films, of Cu, Ru, Mo, NiAl, MoP, CoSi and NbAs, a cutoff of 600 eV, 5 Å more vacuum, denser k-points or a finer mesh for the bands moved r²SCAN's conductance by at most 1.1%, its excess energy by 0.4% and its work function by 0.03 eV (0.7%). ", "lab_check": "The conductance hasn't been checked against measurements. The work functions missed our check, on 24 clean faces of ten elements, in films of 1.5 nm or more, against Derry, Kern and Worth's recommended values (as arXiv:1902.07811 quotes them). On average r²SCAN's were 0.28 eV (5.9%) off, PBEsol's 0.20 eV (4.2%) and RPBE's 0.41 eV (8.7%), mostly too low, where our mark was 5%. Their changes between faces were 38 to 43% off, against a mark of 35%, though about 89% had the right sign.", "doubts": ["Some of these results are doubtful; see the notes after them."], "results": {"r²SCAN": {"ballistic_conductance_along": {"[1-100]": {"in_quanta_of_2e2_over_h_per_nm_of_width": 2.56, "per_area_of_the_cross_section_per_fOhm_m2": 0.929, "the_bulk's_per_fOhm_m2": 0.234, "over_the_bulk's": 3.97, "quanta_with_the_chemical_potential_shifted_by_eV": {"-0.2": 1.79, "-0.1": 2.82, "+0.1": 2.19, "+0.2": 2.05}, "conductivity_over_the_bulk's_if_all_states_had_one_lifetime": 3.68}, "[0001]": {"in_quanta_of_2e2_over_h_per_nm_of_width": 2.17, "per_area_of_the_cross_section_per_fOhm_m2": 0.786, "the_bulk's_per_fOhm_m2": 0.333, "over_the_bulk's": 2.36, "quanta_with_the_chemical_potential_shifted_by_eV": {"-0.2": 2.06, "-0.1": 2.79, "+0.1": 1.93, "+0.2": 1.99}, "conductivity_over_the_bulk's_if_all_states_had_one_lifetime": 2.08}}, "density_of_states_at_the_chemical_potential_per_eV_and_atom_of_the_conductor": 0.603, "the_bulk's_density_of_states": 0.224, "work_function_eV": 4.78, "excess_energy_eV_per_atom": 1.431, "excess_energy_per_nominal_surface_J_m2": 1.6}, "PBEsol": {"lengths_scaled_by": 0.9998, "ballistic_conductance_along": {"[1-100]": {"in_quanta_of_2e2_over_h_per_nm_of_width": 2.69, "per_area_of_the_cross_section_per_fOhm_m2": 0.978, "the_bulk's_per_fOhm_m2": 0.264, "over_the_bulk's": 3.7, "quanta_with_the_chemical_potential_shifted_by_eV": {"-0.2": 1.78, "-0.1": 2.87, "+0.1": 2.12, "+0.2": 2.04}, "conductivity_over_the_bulk's_if_all_states_had_one_lifetime": 3.17}, "[0001]": {"in_quanta_of_2e2_over_h_per_nm_of_width": 2.44, "per_area_of_the_cross_section_per_fOhm_m2": 0.886, "the_bulk's_per_fOhm_m2": 0.392, "over_the_bulk's": 2.26, "quanta_with_the_chemical_potential_shifted_by_eV": {"-0.2": 2.0, "-0.1": 2.85, "+0.1": 1.97, "+0.2": 2.06}, "conductivity_over_the_bulk's_if_all_states_had_one_lifetime": 1.94}}, "density_of_states_at_the_chemical_potential_per_eV_and_atom_of_the_conductor": 0.722, "the_bulk's_density_of_states": 0.249, "work_function_eV": 4.77, "excess_energy_eV_per_atom": 1.452, "excess_energy_per_nominal_surface_J_m2": 1.63}, "RPBE": {"lengths_scaled_by": 1.0118, "ballistic_conductance_along": {"[1-100]": {"in_quanta_of_2e2_over_h_per_nm_of_width": 2.5, "per_area_of_the_cross_section_per_fOhm_m2": 0.898, "the_bulk's_per_fOhm_m2": 0.255, "over_the_bulk's": 3.52, "quanta_with_the_chemical_potential_shifted_by_eV": {"-0.2": 1.89, "-0.1": 2.79, "+0.1": 2.0, "+0.2": 1.9}, "conductivity_over_the_bulk's_if_all_states_had_one_lifetime": 2.96}, "[0001]": {"in_quanta_of_2e2_over_h_per_nm_of_width": 2.4, "per_area_of_the_cross_section_per_fOhm_m2": 0.861, "the_bulk's_per_fOhm_m2": 0.377, "over_the_bulk's": 2.28, "quanta_with_the_chemical_potential_shifted_by_eV": {"-0.2": 2.1, "-0.1": 2.88, "+0.1": 1.91, "+0.2": 1.98}, "conductivity_over_the_bulk's_if_all_states_had_one_lifetime": 2.0}}, "density_of_states_at_the_chemical_potential_per_eV_and_atom_of_the_conductor": 0.717, "the_bulk's_density_of_states": 0.251, "work_function_eV": 4.57, "excess_energy_eV_per_atom": 1.203, "excess_energy_per_nominal_surface_J_m2": 1.32}, "PBEsol+SOC": {"lengths_scaled_by": 0.9998, "ballistic_conductance_along": {"[1-100]": {"in_quanta_of_2e2_over_h_per_nm_of_width": 2.51, "per_area_of_the_cross_section_per_fOhm_m2": 0.91, "the_bulk's_per_fOhm_m2": 0.261, "over_the_bulk's": 3.49, "quanta_with_the_chemical_potential_shifted_by_eV": {"-0.2": 1.65, "-0.1": 2.65, "+0.1": 2.0, "+0.2": 1.83}, "conductivity_over_the_bulk's_if_all_states_had_one_lifetime": 2.89}, "[0001]": {"in_quanta_of_2e2_over_h_per_nm_of_width": 2.14, "per_area_of_the_cross_section_per_fOhm_m2": 0.778, "the_bulk's_per_fOhm_m2": 0.379, "over_the_bulk's": 2.06, "quanta_with_the_chemical_potential_shifted_by_eV": {"-0.2": 1.83, "-0.1": 2.56, "+0.1": 1.74, "+0.2": 1.78}, "conductivity_over_the_bulk's_if_all_states_had_one_lifetime": 1.67}}, "density_of_states_at_the_chemical_potential_per_eV_and_atom_of_the_conductor": 0.727, "the_bulk's_density_of_states": 0.254}}, "agreement_on_the_conductance_per_area": {"[1-100]": {"range_across_methods_as_percent_of_their_mean": 9, "it_is": "above the bulk's in every method"}, "[0001]": {"range_across_methods_as_percent_of_their_mean": 13, "it_is": "above the bulk's in every method"}}, "inside_the_film": {"about": "In r²SCAN. The shares of the conductance along [1-100] weigh each state by its projections on the atoms' spheres, which favour d orbitals.", "layers": 1, "percent_of_the_conductance_by_layer_from_the_top": [["Al6Ir2", 100.0]]}, "structure_in_r²SCAN": {"repeat_A": [[7.3947, 0.0, 0.0], [0.0, 7.7377, 0.0]], "currents'_directions": {"[1-100]": [1.0, 0.0, 0.0], "[0001]": [0.0, -1.0, 0.0]}, "atoms_A": [["Ir", 4.547, 1.944, 7.356], ["Ir", 2.87, -1.92, 7.356], ["Al", 2.468, 0.575, 7.515], ["Al", 4.928, 4.367, 7.507], ["Al", 4.95, -0.551, 7.515], ["Al", 2.489, 3.394, 7.507], ["Al", -0.463, 1.441, 7.499], ["Al", 0.485, -1.418, 7.498]]}, "notes_on_the_results": {"doubts": ["An atom moved by 0.7 Å from the ideal cut, so this has partly rebuilt itself, and may no longer have the named faces or the crystal's packing."]}, "run_times": ["r²SCAN relaxation of a bulk crystal, in VASP, 2 runs (8 atoms): 83 to 162 s each on 16 vCPUs (AMD EPYC, Intel Xeon).", "r²SCAN bands of a bulk crystal, in VASP (8 atoms): 291 s on 32 vCPUs (AMD EPYC).", "PBEsol relaxation of a bulk crystal, in VASP, 2 runs (8 atoms): 23 to 60 s each on 16 vCPUs (AMD EPYC, Intel Xeon).", "PBEsol bands of a bulk crystal, in VASP (8 atoms): 120 s on 32 vCPUs (Intel Xeon).", "RPBE relaxation of a bulk crystal, in VASP, 2 runs (8 atoms): 17 to 88 s each on 16 vCPUs (AMD EPYC).", "RPBE bands of a bulk crystal, in VASP (8 atoms): 118 s on 32 vCPUs (AMD EPYC).", "PBEsol bands with spin–orbit coupling of a bulk crystal, in VASP (8 atoms): 582 s on 32 vCPUs (Intel Xeon).", "PBEsol relaxation of a film, in VASP, 2 runs (8 atoms): 248 to 551 s each on 16 vCPUs (AMD EPYC).", "r²SCAN relaxation of a film, in VASP (8 atoms): 816 s on 16 vCPUs (Intel Xeon).", "r²SCAN single point of a film, in VASP, 2 runs (8 atoms): 545 to 903 s each on 16 vCPUs (AMD EPYC, Intel Xeon).", "r²SCAN bands of a film, in VASP (8 atoms): 6,657 s on 16 vCPUs (Intel Xeon).", "r²SCAN single point of a bulk crystal, in VASP (8 atoms): 347 s on 16 vCPUs (AMD EPYC).", "PBEsol bands of a film, in VASP (8 atoms): 3,459 s on 16 vCPUs (Intel Xeon).", "PBEsol single point of a bulk crystal, in VASP (8 atoms): 83 s on 16 vCPUs (Intel Xeon).", "RPBE bands of a film, in VASP (8 atoms): 1,416 s on 16 vCPUs (AMD EPYC).", "RPBE single point of a bulk crystal, in VASP (8 atoms): 83 s on 16 vCPUs (AMD EPYC).", "PBEsol bands with spin–orbit coupling of a film, in VASP (8 atoms): 7,217 s on 16 vCPUs (AMD EPYC)."]}